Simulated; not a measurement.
{"formula": "SrCN2", "space_group": "Pnma", "property": "dielectric response", "method": {"name": "r²SCAN perturbation theory, at 0 K", "program": "dft", "known_error": "In our tests against measurements, in r²SCAN, electronic permittivities of main-group and closed-shell compounds were typically 4% too high (65 crystals), and static ones under 20 were 4% off (85, mostly measured at room temperature)."}, "notes": ["The indices and the reflectance, at normal incidence, hold well below the gap and above the vibrations, and the polarisability is by Clausius and Mossotti's relation. A single permittivity is a mean over directions, and the single index and the reflectance follow from the mean electronic permittivity. The principal indices are listed lowest first, and the birefringence is their spread.", "Tensors have x along a and y in the plane of a and b, and a Born tensor is that of the atom at its site's listed position, with a row for each direction of the field. An element's sites are numbered in the structure's order.", "The listed frequencies are harmonic, at Γ and transverse, with each degenerate set given once. Stability away from Γ wasn't calculated.", "The remaining notes are on the crystal's structure and ground state.", "The gap in r²SCAN is typically 20 to 30% too narrow, by our tests."], "structure": {"cell": {"a": 12.448, "b": 3.966, "c": 5.401}, "sites": [["Sr", "4c", 0.1308, 0.25, 0.1131], ["C", "4c", 0.377, 0.25, 0.1143], ["N", "4c", 0.3274, 0.25, 0.9168], ["N", "4c", 0.4234, 0.25, 0.3151]], "relaxed_in": "r²SCAN", "starting_structure": "a calculated one from the Materials Project"}, "values": {"static_permittivity": 7.38, "electronic_permittivity": 3.04, "ionic_permittivity": 4.34, "refractive_index": 1.74, "principal_refractive_indices": [1.604, 1.709, 1.902], "birefringence": 0.298, "reflectance_below_the_gap": 0.073, "electronic_polarisability_Å3_per_formula_unit": 6.44, "static_permittivity_tensor": [[7.18, 0, 0], [0, 6.29, 0], [0, 0, 8.66]], "electronic_permittivity_tensor": [[2.92, 0, 0], [0, 2.57, 0], [0, 0, 3.62]], "born_charges_e": [{"site": "Sr", "mean": 2.49, "tensor": [[2.49, 0, -0.24], [0, 2.42, 0], [0.38, 0, 2.56]]}, {"site": "C", "mean": 1.25, "tensor": [[0.82, 0, 1.87], [0, -0.22, 0], [1.89, 0, 3.15]]}, {"site": "N1", "mean": -1.85, "tensor": [[-1.61, 0, -0.86], [0, -1.12, 0], [-0.77, 0, -2.81]]}, {"site": "N2", "mean": -1.89, "tensor": [[-1.7, 0, -0.98], [0, -1.09, 0], [-0.64, 0, -2.9]]}], "infrared_active_frequencies_cm-1": [66, 116, 199, 204, 204, 222, 236, 244, 310, 335, 665, 675, 679, 1296, 1296, 2042, 2055], "permittivity_that_each_adds": [0.04, 0.09, 0.83, 1.17, 1.19, 0.5, 0.03, 0.27, 0.01, 0.0, 0.02, 0.01, 0.01, 0.0, 0.0, 0.04, 0.12], "other_optical_frequencies_cm-1": [51, 57, 61, 78, 89, 136, 141, 196, 203, 209, 210, 214, 228, 230, 234, 235, 238, 258, 311, 664, 665, 666, 680, 683, 1297, 1297, 2022, 2059], "highest_polar_longitudinal_frequency_cm-1": 2160}, "ground_state": {"method": "r²SCAN", "program": "dft", "energy_above_hull_meV_per_atom": 0, "magnetic_order": "none"}, "notes_on_the_results": {"notes": ["Of the 4.34 that the ions add to the mean permittivity, 1.19 comes from the vibration at 204 cm⁻¹ (kinetic energy 47% N, 30% Sr and 22% C), 1.17 from that at 204 cm⁻¹ (55% N, 27% Sr and 18% C) and 0.83 from that at 199 cm⁻¹ (47% N, 36% Sr and 18% C). The polar vibrations' mean frequency, weighted by what each adds and taken over inverse squares, is 207 cm⁻¹. That leaves out those under 116 cm⁻¹, which together add only 0.04.", "The lowest optical vibration's kinetic energy is 72% Sr and 19% N, and the highest one's 70% C and 30% N.", "The structure's symmetry forbids piezoelectricity."]}, "run_times": {"this_property": ["r²SCAN DFPT Γ-point phonons, permittivity and Born charges with their ground state (16 atoms, 40 k-points, further k-points of its own for the field's response): 26 s on 16 vCPUs (AMD EPYC)."]}}